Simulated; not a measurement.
{"formula": "Cs4HfS4", "space_group": "I-42m", "property": "electric field gradients and quadrupole couplings", "method": {"name": "r²SCAN+rVV10", "program": "dft", "known_error": "In our tests on 74 crystals, 83 quadrupole couplings of various elements lay typically 10% from the measured ones, and within 25% four times in five, though small ones can be far off."}, "notes": ["The gradients are for atoms at rest. Vzz is the tensor's principal value of largest size. A coupling is the size of eQVzz/h, for the isotope's tabulated quadrupole moment Q (Stone, IAEA, INDC(NDS)-0833, 2021).", "Spin–orbit coupling is left out, which can move the gradients at and beside Hf. In our tests it moved some heavy elements' by next to nothing, and Bi's in Bi₂Se₃ by over half.", "The remaining notes are on the crystal's structure and ground state.", "The gap in r²SCAN+rVV10 is typically 20 to 30% too narrow, by our tests."], "values": {"sites": {"Cs": {"Vzz_1e21_V_per_m2": 6.23, "asymmetry": 0.21, "isotope": "133Cs", "quadrupole_coupling_size_MHz": 0.517, "highest_NQR_line_MHz": 0.11}, "Hf": {"Vzz_1e21_V_per_m2": -1.55, "asymmetry": 0.0, "isotope": "177Hf", "quadrupole_coupling_size_MHz": 126, "highest_NQR_line_MHz": 27.1}, "S": {"Vzz_1e21_V_per_m2": -0.22, "asymmetry": 0.37, "Vzz_axis": "at 31° to its shortest bond (to Hf)", "isotope": "33S", "quadrupole_coupling_size_MHz": 0.372, "highest_NQR_line_MHz": 0.19}}}, "structure": {"cell": {"a": 7.013, "c": 13.825}, "sites": [["Cs", "8i", 0.1923, 0.1923, 0.3545], ["Hf", "2a", 0, 0, 0], ["S", "8i", 0.1953, 0.1953, 0.1014]], "relaxed_in": "r²SCAN+rVV10", "starting_structure": "a calculated one from the Alexandria database"}, "ground_state": {"method": "r²SCAN+rVV10", "program": "dft", "energy_above_hull_meV_per_atom": 48, "magnetic_order": "none"}, "notes_on_the_results": {"notes": ["By Löwdin's projections, S's p orbital along the axis of Vzz holds 1.55 electrons, and the two across it 1.59 each on average. These counts move charge from anions to cations, so they compare only between sites with like neighbours, and to about 0.03 electron. In our tests an imbalance of under 0.2 electron followed the gradient poorly.", "The remaining notes are on the crystal's structure and ground state.", "The crystal lies 48 meV per atom above another structure of this formula, one built by analogy with a form of Cs₄HfO₄, in space group P2_1/c."]}, "run_times": {"this_property": ["r²SCAN+rVV10 single point with electric field gradients (9 atoms, 147 k-points): 23 s on 4 vCPUs (AMD EPYC).", "r²SCAN+rVV10 single point (9 atoms, 147 k-points): 25 s on 4 vCPUs (AMD EPYC).", "Together these used 3.2 vCPU-minutes."]}}